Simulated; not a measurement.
{"formula": "AuSeBr", "space_group": "Pnma", "property": "band gap under pressure", "method": {"name": "r²SCAN+rVV10, from cells of slightly less and more volume with the shape and atoms relaxed, at 0 K", "program": "dft", "known_error": "In our tests of r²SCAN on nine mostly stiff crystals without moments, the gap's dE/d ln V was on average 1.0 eV from the measured one and its dE/dP 7 meV per GPa, though a soft crystal's error per GPa can be many times that."}, "notes": ["Its molecules, chains or layers are only weakly bound to one another, so the modulus, and any slope per GPa, is rough.", "The slopes leave out spin–orbit coupling, which can change them."], "caution": "Some of these results are doubtful; see the notes after them.", "structure": {"cell": {"a": 6.8, "b": 12.202, "c": 7.477}, "sites": [["Au", "4c", 0.0855, 0.25, 0.1415], ["Au", "4c", 0.3328, 0.25, 0.7496], ["Se", "8d", 0.0825, 0.1236, 0.8842], ["Br", "8d", 0.0859, 0.1034, 0.3726]], "relaxed_in": "r²SCAN+rVV10", "starting_structure": "a measured one from the Crystallography Open Database"}, "values": {"gap_slope_with_pressure_meV_per_GPa": -59.9, "gap_slope_with_log_volume_eV": 1.79, "least_direct_gap_slope_with_log_volume_eV": -0.42, "hydrostatic_bulk_modulus_GPa": 29.9}, "ground_state": {"method": "r²SCAN+rVV10", "program": "dft", "energy_above_hull_meV_per_atom": 0, "band_gap_eV": 0.8, "band_gap_with_spin_orbit_eV": 0.8, "magnetic_order": "none"}, "notes_on_the_results": {"notes": ["With 2% less and more volume (steps of 0.02 in ln V), and the shape and atoms relaxed, the pressure changes by +0.65 and −0.55 GPa, which is a bulk modulus of 29.9 GPa. Each 1% of volume changes a by 0.37%, b by 0.52% and c by 0.11%.", "The r²SCAN+rVV10 gap changes by −36 meV when squeezed and by +36 meV when stretched, so dE/d ln V is 1.79 eV and dE/dP is −59.9 meV per GPa.", "The least direct gap changes by +9 meV when squeezed and by −8 meV when stretched, so its dE/d ln V is −0.42 eV and its dE/dP is 14.2 meV per GPa.", "A slope of under 1 eV in the volume is within the method's error, so even its sign is unsure.", "The remaining notes are on the crystal's structure and ground state.", "In our tests on compounds of Rh, Ir, Pd, Pt or Au with oxygen or a halogen, so narrow a gap in r²SCAN+rVV10 was typically 45 to 65% narrower than HSE06's, which may itself be too wide."]}, "run_times": {"this_property": ["r²SCAN+rVV10 relaxation in a fixed cell, 8 runs (24 atoms, 72 k-points): from 18 s (3 steps) to 63 s (4 steps) on 16 vCPUs, summing to 4.8 min.", "r²SCAN+rVV10 single point with band energies, 3 runs (24 atoms, 36 k-points, bands at 35 k-points): 12 to 51 s each on 16 vCPUs, summing to 92 s.", "Together these used 1.7 vCPU-hours."]}}